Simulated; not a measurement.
{"formula": "LaIr", "space_group": "P6_3/mmc", "property": "plasma frequency and Fermi velocity", "method": {"name": "r²SCAN", "program": "The DFT code and BoltzTraP2 26.3.1", "known_error": "In our tests on 28 metals, its plasma frequencies missed the measured ones by 13% in the median and were mostly too high, most of all in the magnets Fe and FeSn, at 1.7 and 2.6 times the measured."}, "notes": ["BoltzTraP2 interpolated the bands from 432 irreducible k-points. The sums over the Fermi surface are at 300 K, without spin–orbit coupling. The plasma frequency is Drude's, unscreened. All electrons are taken to have one mean free path λ, which isn't calculated. Correlations that make electrons heavier are left out."], "structure": {"cell": {"a": 4.475, "c": 5.786}, "sites": [["La", "2c", "1/3", "2/3", 0.25], ["Ir", "2a", 0, 0, 0]], "relaxed_in": "r²SCAN", "starting_structure": "a calculated one from the Alexandria database"}, "values": {"plasma_frequency_eV": 3.33, "rms_fermi_velocity_1e5_m_per_s": 5.5, "resistivity_times_mean_free_path_1e-16_ohm_m2": 26.6, "lowest_plasma_frequency_eV": 3.19, "highest_plasma_frequency_eV": 3.58, "resistivity_times_mean_free_path_along_best_axis_1e-16_ohm_m2": 23.6, "resistivity_times_mean_free_path_along_worst_axis_1e-16_ohm_m2": 28.4}, "ground_state": {"method": "r²SCAN", "program": "dft", "energy_above_hull_meV_per_atom": 0, "magnetic_order": "none"}, "notes_on_the_results": {"notes": ["The plasma frequency is 3.19 eV in the ab plane and 3.58 along c, with a root mean square of 3.33. On their own k-mesh, these sums have 0.35 states per eV and atom at the Fermi level.", "The resistivity times λ is 28.4 × 10⁻¹⁶ Ω m² in the ab plane and 23.6 along c, with a harmonic mean of 26.6."]}, "run_times": {"this_property": ["r²SCAN single point with band energies, 5 runs (4 atoms, 567 k-points): from 12 s (bands at 80 k-points) to 24 s (bands at 320 k-points) on 4 vCPUs, summing to 93 s.", "BoltzTraP2, band interpolation and Boltzmann transport, 3 runs (4 atoms, 3 bands): from 6 s (80 irreducible k-points) to 7 s (189 irreducible k-points) on 4 vCPUs (AMD EPYC), summing to 19 s.", "Together these used 7.5 vCPU-minutes."]}}